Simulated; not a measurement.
{"formula": "NiGeTe", "space_group": "Pmn2_1", "property": "optical response and colour of a metal", "method": {"name": "r²SCAN", "program": "dft", "known_error": "In our tests on 21 metals, its reflectance near 633 nm missed the measured one by 4 percentage points in the median, but by 19 to 28 in copper, TiN and AuAl₂, and in an earlier test by 38 in VN."}, "notes": ["The spectrum is that of independent particles, without local fields or spin–orbit coupling. The free electrons' damping isn't calculated, but taken as 0.1 eV. The transitions between bands are smeared by 0.1 eV, and their lifetimes, which would smooth peaks and dips, are left out.", "A reflectance is a flat surface's at normal incidence, and the colour is that of its mirror reflection in daylight. They and ε are means over polarisations. The film is free-standing and has that mean ε, and the sunlight is AM1.5G. The sphere is far smaller than the wavelength, and a value for a range is a mean over photon energy.", "The lowest plasmon is taken as the first energy at which ε₁ rises through zero with an ε₂ under 2, or under 5 if that zero is sharp. The strongest peak of energy loss can lie far higher. Over 8 eV ε₁ often grazes zero, so the plasmon can be many eV wide, and another zero could have counted. Its energy hasn't been tested against measurement."], "values": {"unscreened_plasma_energy_of_free_electrons_eV": 3.74, "least_unscreened_plasma_energy_over_polarisations_eV": 3.05, "polarisation_of_plasmon_and_onset": "along a", "lowest_plasmon_eV": 18.42, "interband_onset_eV": null, "reflectance_percent": {"450 nm": 59, "550 nm": 59, "633 nm": 60, "650 nm": 60}, "permittivity_at_633_nm": {"ε1": 5.1, "ε2": 34}, "interband_ε2": {"0.5 eV": 17, "0.75 eV": 17, "1 eV": 20, "1.25 eV": 33, "1.5 eV": 32, "2 eV": 34, "3 eV": 19, "5 eV": 7.6}, "colour_CIELAB": {"L*": 82, "a*": 0, "b*": 0, "C*": 0}, "sunlight_absorbed_by_an_opaque_piece_percent": 42, "daylight_through_a_10_nm_film_percent": 14, "width_of_hyperbolic_range_eV": 0.0, "absorption_of_a_small_sphere_in_water_um2_per_um3": {"400 to 700 nm": 10, "700 to 1350 nm": 3.1}, "mean_interband_ε2_from_800_to_2500_nm": 24}, "structure": {"cell": {"a": 3.73, "b": 5.052, "c": 6.086}, "sites": [["Ni", "2a", 0, 0.236, 0], ["Ge", "2a", 0, 0.0254, 0.3535], ["Te", "2a", 0, 0.4546, 0.6282]], "relaxed_in": "r²SCAN", "starting_structure": "a calculated one from the Alexandria database"}, "ground_state": {"method": "r²SCAN", "program": "dft", "energy_above_hull_meV_per_atom": 61, "magnetic_order": "none"}, "notes_on_the_results": {"notes": ["The free electrons' plasma energy is 3.74 eV (4.4 along a, 3.0 along b and 3.6 along c). The plasmon is given for light polarised along a, where the crystal conducts best. That polarisation's ε₁ first rises through zero at 0.80 eV, but with an ε₂ of 18 that is too damped to count as a plasmon. The lowest zero that is sharp, or has little loss, is the plasmon at 18.42 eV.", "Up to 8 eV, the mean ε₂ of the transitions between bands has a local peak of 35 at 1.8 eV. For light polarised along a, the ε₂ of the transitions between bands is already over 1 at 0.3 eV, the lowest energy that is looked at, so no onset is given. A clear window, in which it stays under 1 just above the plasmon, is looked for only where the plasmon lies under 5 eV.", "At 633 nm, depending on the polarisation, it reflects 61% along a, 61% along b and 59% along c, a contrast of 2 points.", "The absorption of a small sphere of it in water has no strong, clear peak between 0.5 and 5 eV, but rises to 72 μm² per μm³ by 5 eV. The sphere's plasmon needs ε₁ near −3.5 and a small ε₂.", "From 2.06 eV to 2.74 eV, ε₁ is negative for one polarisation and positive for another, and that is the widest of several such stretches. But to count as hyperbolic it has to be larger in size than ε₂ in both, and no such range is 0.05 eV wide. Within that stretch it comes nearest at 2.32 eV, where ε is −4.5 + 27i along a, 4.7 + 28i along b and 2.3 + 29i along c.", "The remaining notes are on the crystal's structure and ground state.", "Another structure of this formula, one built by analogy in space group Pbca, lies 35 meV per atom below the crystal."]}, "run_times": {"this_property": ["r²SCAN single point with independent-particle optics (6 atoms, 480 k-points, 240-point k-mesh for the optics, 94 bands, k·p interpolation between the k-points): 44 s on 4 vCPUs (AMD EPYC)."]}}